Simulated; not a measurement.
{"formula": "Nb2OF8", "space_group": "P2/c", "property": "point defect", "of": {"defect": "interstitial F"}, "method": {"name": "r²SCAN+rVV10 supercell at one k-point, searched from several starting structures in PBEsol, relaxed in VASP, given its energies by single points in our DFT code, corrected for its size, and set against HSE06's band edges", "program": "VASP 6.6.1 for the supercells' structures, with our DFT code for their energies, our DFT code for the band edges and the permittivity, and pydefect 0.10.1 for the correction", "known_error": "This sort of defect wasn't checked systematically, but donors' levels deeper than 0.1 eV were 0.4 eV from measured ones on average, and anion vacancies' 0.6 eV; formation energies were 0.5 eV off for Schottky and Frenkel pairs, nearly all in halides, and a like calculation of neutral oxygen vacancies was 0.8 eV off. All those tests but the oxygen vacancies' had VASP's energies for the supercells, and not our DFT code's. The cells weren't relaxed again in our DFT code, which would usually change the energies only slightly. A capture's relaxation and emission peak are more sensitive to that."}, "notes": ["Charges from +1 to −1 were calculated, in a supercell of 88 atoms whose images lie 9.9 Å apart. There, at one mean-value k-point, away from Γ, VASP relaxed nine defect structures with PBEsol, and then, with r²SCAN+rVV10, the best at each charge that the defect held. A relaxation stops, often at its first step in the second functional, once it is predicted to gain under 4 meV more in the first or 8 meV in the second, and that gain is counted. One that runs out of steps may have up to 50 meV left. The size correction (after Kumagai and Oba) uses a static permittivity of 5.1 to 8.0 by axis.", "The remaining notes are on the crystal's structure and ground state.", "In a wide-gap oxide of Ti, V, Nb, Ta, Mo or W, the gap in r²SCAN+rVV10 is typically 0 to 15% below the measured edge of absorption, by our tests."], "caution": "Some of these results are doubtful; see the notes after them.", "structure": {"cell": {"a": 8.514, "b": 4.965, "c": 15.336, "beta": 105.94}, "sites": [["Nb", "4g", 0.036, 0.0937, 0.1538], ["Nb", "4g", 0.422, 0.2376, 0.6197], ["O", "4g", 0.2048, 0.06, 0.6277], ["F", "2e", 0, 0.8149, 0.25], ["F", "2f", 0.5, 0.9249, 0.25], ["F", "4g", 0.0197, 0.4261, 0.0987], ["F", "4g", 0.1374, 0.069, 0.9286], ["F", "4g", 0.1485, 0.2335, 0.2775], ["F", "4g", 0.3273, 0.3804, 0.5074], ["F", "4g", 0.3518, 0.5175, 0.682], ["F", "4g", 0.3656, 0.3508, 0.8595], ["F", "4g", 0.4642, 0.105, 0.081]], "relaxed_in": "r²SCAN+rVV10", "starting_structure": "a calculated one from the Materials Project"}, "values": {"host_band_gap_eV": 6.38, "stable_charges": [1, 0, -1], "transition_levels": [{"charges": "+1/0", "above_valence_band_eV": 1.71, "below_conduction_band_eV": 4.66}, {"charges": "0/-1", "above_valence_band_eV": 2.56, "below_conduction_band_eV": 3.82}], "formation_energy_with_fermi_level_at_valence_band_top_eV": {"+1": 0.43, "0": 2.15, "-1": 4.71}, "formation_energy_with_fermi_level_in_mid_gap_eV": 1.52, "growth_for_these_energies": {"favours_the_defect": "most", "chemical_potentials_from_elements_at_0_K_eV": {"F": -2.41}, "in_equilibrium_with": ["the phases into which the crystal would decompose, in its place", "O₂ gas at 1000 K and 1 bar", "solid NbF₅ from the Materials Project", "solid NbOF₃ from our own calculations"]}, "opposite_growth": {"chemical_potentials_from_elements_at_0_K_eV": {"F": -3.8}, "in_equilibrium_with": ["the phases into which the crystal would decompose, in its place", "solid NbF₅ from the Materials Project", "solid Nb₂F₅ from the Materials Project"], "adds_to_formation_energy_eV": 1.4}, "unpaired_electrons": {"+1": 0, "0": 1, "-1": 0}, "capture_of_a_carrier": {"charge_before": 0, "captures": "electron", "zero_phonon_line_eV": 3.82, "relaxation_energy_eV": 2.42, "mean_phonon_energy_meV": 47, "huang_rhys_factor": null, "classical_barrier_to_nonradiative_capture_eV": 0.2, "emission_peak_if_radiative_eV": 1.4, "emission_width_at_300_K_eV": 0.93}}, "ground_state": {"method": "r²SCAN+rVV10", "program": "our DFT code", "energy_above_hull_meV_per_atom": 42, "magnetic_order": "none"}, "notes_on_the_results": {"notes": ["Aligned by the mean electrostatic potential, HSE06's valence-band top lies 0.87 eV below r²SCAN+rVV10's, and its conduction-band bottom 0.43 eV above r²SCAN+rVV10's, whose gap is 5.08 eV with the supercell's settings. Unless it is said below, a deep level stays put while those edges move, so its depth changes by that edge's shift.", "The formation energies and levels are from single points in our DFT code with r²SCAN+rVV10, at the same k-point, on the structures that VASP relaxed: the perfect cell's and the defect's at charges of +1, 0 and −1. The elements' energies are our DFT code's too, as the chemical potentials are. The structures, the spins, the orbitals that decide which states count and the relaxation that follows a capture are VASP's. So are r²SCAN's own gap and band edges above, and the energy by which the perfect crystal traps a carrier, which therefore compares only roughly with the energies here.", "At a charge of −1, it has 1 Nb at 1.89 Å, and one F atom has moved 1.0 Å away from it. At a charge of 0, with one unpaired electron and 68% of the atoms' spin on one O, it has 1 Nb at 1.95 Å and 1 O at 2.08 Å. At a charge of +1, it has 1 O at 1.46 Å.", "These energies put the crystal 42 meV per atom above its competing phases of other formulas, so it is taken as level with them, which narrows the chemical potentials' range or fixes them. From its element at 0 K, whatever else that would form, it costs 2.41 eV less.", "At a charge of 0 the defect can capture an electron from the conduction-band bottom, which frees 3.82 eV. The atoms then move, by 9.6 amu^½ Å in mass-weighted distance, and give 2.42 eV to phonons, so the emission peaks at 1.40 eV. Of that relaxation, 0.41 eV is the correction for the cell's size, mostly for the ions' polarisation beyond it. The motion and its forces are only those within the cell. By the forces that set off that motion, the phonons' mean energy is 47 meV, and so the Huang–Rhys factor is 52. That makes the band 0.79 eV wide at half its height in the cold, and 0.93 eV at 300 K. The two states' parabolas cross 0.20 eV up, which is the classical barrier to capture without light. Any error in HSE06's gap passes into these energies. Stiff modes rule the phonons' mean energy, and far softer ones the atoms' motion, so that Huang–Rhys factor can't be trusted. The electron is taken from its band's edge, though by this method it first traps itself in this crystal, by 0.87 eV, which would lower the zero-phonon line by as much. In our tests in GaN, this method's emission peaks were 0.15 to 0.9 eV too low.", "F₂ and O₂ are taken as no richer than at 1000 K and 1 bar, and all else is at 0 K. With the Fermi level less than 1.67 eV below the conduction-band bottom its energy is below zero, so it would form until it had pushed the Fermi level back.", "By this method, the last hole at a charge of +1 is bound hardly more deeply, if at all, than one that traps itself in the perfect crystal, which gains 1.63 eV with its self-interaction avoided. So it may belong or pass to the host, and that charge may not be stable. Each charge's spin was chosen at a k-point that splits degenerate levels, and in PBEsol unless another came close there, so a higher one may be the true one. Only its likeliest places were calculated, so a lower one may have been missed. Only the nearest neighbours are listed, so longer bonds may be left out. In such a compound of Nb, HSE06's gap may be too wide as well as too narrow, and the levels' depths err with it. The edges' error also passes into the formation energies of charged states, and of those with a shallow or localised carrier.", "The remaining notes are on the crystal's structure and ground state.", "The crystal's relaxation moved far from the starting structure."]}, "run_times": {"this_property": ["Our DFT code, r²SCAN single point (44 atoms, 18 k-points): 27 s on 4 vCPUs (Intel Xeon 6975P-C).", "Our DFT code, r²SCAN single point (44 atoms, 64 k-points): 20 s on 16 vCPUs (AMD EPYC).", "Our DFT code, r²SCAN single point with band energies, 4 runs (44 atoms): from 12 s (18 k-points, bands at 11 k-points) to 29 s (18 k-points, bands at 60 k-points) on 16 vCPUs, summing to 83 s.", "Our DFT code, HSE06 single point with band energies (44 atoms, 8 k-points, bands at 2 k-points): 2.2 min on 16 vCPUs (AMD EPYC).", "Our DFT code, r²SCAN DFPT Γ-point phonons, permittivity and Born charges with their ground state (44 atoms, 18 k-points, further k-points of its own for the field's response): 3.5 min on 16 vCPUs (Intel Xeon).", "pydefect, finite-size charge corrections, 11 runs: 2 to 3 s each on 4 vCPUs (AMD EPYC), summing to 25 s.", "Our DFT code, r²SCAN+rVV10 single point, 4 runs (1 k-point): from 47 s (89 atoms, charged cell) to 2.2 min (89 atoms, spin-polarised) on 4 vCPUs (Intel Xeon), summing to 5.4 min.", "Our DFT code, r²SCAN+rVV10 single point with band energies (44 atoms, 36 k-points, bands at 4 k-points): 2.1 min on 4 vCPUs (Intel Xeon).", "Its runs, timed or not, include those on the perfect crystal, and any on an element, but not those behind its hull of competing phases."]}}